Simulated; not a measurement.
{"material": "amorphous SiO₂/largely crystalline HfO₂ with an oxide layer of 50% Ga and 50% Sr", "family": "dipole layers between amorphous silica and largely crystalline hafnia", "design": {"dopant": "Sr", "codopant": "Ga", "share": 50}, "added_cations_1e14_per_cm2": {"Ga": 3.63, "Sr": 3.63}, "method": "Learned potentials made this structure. NEP89 quenched the two films, and PET-MAD relaxed them, and then, with every mass set to 25 u, melted the middle of the stack at 5000 K, held it at 3200 K for 4.5 ps, cooled it to 1400 K in 9 ps and then to 100 K, and relaxed it. r²SCAN at 500 eV (PAW, Γ point, dipole correction) then relaxed it for up to 12 steps, towards 0.12 eV/Å. Atoms tagged 0 stayed where the potentials put them, and those tagged 2 moved as one body. The undoped stacks' and crystalline oxides' values were calculated beforehand in the DFT code, with the same PAW files. A threshold shift is the vacuum step of a blank, which is the same stack with a layer of HfO₂, less this stack's.", "check_against_measurements": "This method missed its check: for six elements, differences between mean shifts were 0.32 V off, where 0.25 was allowed and predicting no change gives 0.44. That supports a large change's direction, and not its size. The other quantities are unchecked. No measured shift was compared for Ga. Measured with Sr alone, in other stacks: the most negative of five caps of unknown dose (Kirsch et al., Applied Physics Letters, 2008), whose shifts were 0.25 to 0.6 V in size (Sivasubramani et al., VLSI Symposium 2007).", "limits": "There is no silicon channel, gate metal or fixed charge, and the layer was put at the interface by hand. The potentials have no explicit long-range electrostatics. PET-MAD's energies favour large dipoles more than r²SCAN's do, so it probably exaggerates differences between layers. The slab's free faces can set its gap. The melt's height is fixed by an assumed volume for each oxide, which the added thickness mostly repeats.", "note": "This is one small glass. Its step scatters from glass to glass by 0.6 to 1.2 V, depending on the layer, so only the mean of many is a prediction. A state's shares are as the DFT code divides it among the atoms, and another division would give other shares.", "zero_of_the_shifts": "The blank only adds HfO₂ to HfO₂, which should shift nothing, yet its vacuum step lies 0.26 ± 0.05 V from that of the stack with no layer, for an unknown cause. So the zero of these shifts is unsure by about that much, and those from the blank were mostly more negative than the measured ones.", "threshold_shift_of_all_cells_V": {"mean": -0.615, "standard_error": 0.08, "cells": 128, "mean_from_the_stack_with_no_layer": -0.35}, "r2SCAN": {"vacuum_step_hafnia_less_silica_eV": -1.973, "slab_gap_eV": 3.101, "highest_filled_state_shares": {"O": 0.95, "Si": 0.03, "Hf": 0.0, "Sr": 0.02, "Ga": 0.0}, "lowest_empty_state_shares": {"O": 0.48, "Si": 0.0, "Hf": 0.42, "Sr": 0.0, "Ga": 0.1}, "threshold_shift_V": 0.997, "largest_force_left_eV_per_angstrom": 0.061, "dopants": {"Ga": {"effective_coordination_number": 4.28, "oxygen_bond_angstrom": 1.898, "share_of_its_oxygens_on_Si": 0.28, "share_of_its_oxygens_on_Hf": 0.72}, "Sr": {"effective_coordination_number": 5.57, "oxygen_bond_angstrom": 2.562, "share_of_its_oxygens_on_Si": 0.76, "share_of_its_oxygens_on_Hf": 0.33}}, "Si_O_Si_bridges": 42, "oxygens_on_one_Si": 12, "O_O_bonds": 0}, "structure_from_the_learned_potentials": {"cell_angstrom": [10.5, 10.5, 29.0], "elements": "O O O O O O Si O Si Si Si O O O O O Si Si Si O O O O O O Si Si Si O O O Si O O O O Si O O O O Si O O O O Si Si O O Si Si O O Si O O O O O Si Si Si Si O O O Si O O O Si O O Hf O O Hf O Hf O O O Hf O Hf O O O O Hf O Hf Hf Hf Hf O O O O O O Hf O O O Hf O Hf O O O O Hf O O Hf Hf O O O Hf O O Hf O Hf O O O Hf Hf O O O Hf Hf O O O O Hf O O Sr O Ga Sr Ga O Sr Ga O Sr O Ga O O O O O O", "tags": "101110011011010001010010011000100001011110010000100011110011111001010101211122122221221112212111211211222111121122221212211221122111221221112221111111111111111111", "positions_angstrom": [[7.924, 2.696, 9.806], [5.072, 6.774, 6.576], [5.755, 9.234, 10.597], [9.655, 4.772, 9.745], [1.439, 1.51, 11.963], [7.881, 7.636, 6.238], [1.552, 8.604, 6.581], [1.881, 6.134, 12.773], [4.394, 5.565, 9.767], [4.148, 9.952, 6.414], [6.88, 10.274, 11.157], [3.375, 5.152, 10.92], [2.979, 3.093, 6.483], [6.181, 1.192, 11.434], [3.766, 5.393, 8.306], [9.77, 1.144, 8.67], [4.413, 2.364, 6.714], [7.323, 9.307, 13.969], [8.202, 1.289, 9.074], [5.816, 4.864, 10.052], [1.189, 4.68, 8.065], [5.832, 3.13, 6.406], [1.178, 7.719, 18.472], [2.469, 7.542, 7.446], [9.342, 5.638, 5.517], [1.834, 5.509, 11.311], [4.584, 1.158, 11.911], [9.357, 4.074, 5.964], [6.7, 7.83, 8.43], [0.802, 9.751, 7.445], [1.138, 6.384, 10.104], [0.252, 5.694, 8.926], [4.373, 0.968, 5.866], [9.897, 6.681, 7.925], [2.63, 5.498, 5.982], [4.61, 7.182, 9.942], [3.447, 0.871, 8.868], [7.156, 6.976, 10.795], [0.57, 10.152, 10.234], [7.886, 4.603, 11.687], [1.239, 4.021, 11.282], [7.42, 2.819, 6.686], [1.883, 1.278, 8.684], [5.562, 5.82, 12.525], [0.444, 3.66, 5.876], [4.423, 2.023, 8.303], [1.805, 4.212, 6.608], [0.62, 0.262, 8.684], [4.489, 2.453, 12.913], [3.784, 10.035, 8.006], [9.432, 7.019, 6.385], [6.34, 7.835, 6.853], [7.011, 0.292, 14.552], [0.463, 3.423, 13.75], [6.108, 7.822, 9.912], [3.805, 7.077, 14.983], [8.34, 2.939, 5.278], [7.462, 1.465, 7.62], [6.088, 8.201, 14.049], [3.774, 0.846, 10.498], [6.595, 5.539, 11.375], [0.653, 2.884, 12.256], [5.44, 7.281, 15.24], [3.541, 6.37, 7.031], [8.438, 3.956, 7.362], [7.862, 10.465, 9.894], [2.795, 9.296, 5.708], [8.815, 3.732, 10.655], [5.598, 9.187, 6.288], [7.606, 9.553, 12.376], [0.24, 7.899, 5.842], [0.922, 10.426, 11.868], [7.731, 3.068, 21.704], [0.819, 8.234, 15.21], [2.32, 6.526, 19.634], [5.967, 5.739, 15.266], [7.731, 10.07, 21.704], [3.893, 1.315, 22.201], [3.664, 3.24, 18.101], [1.227, 6.564, 23.296], [7.775, 1.317, 23.661], [10.259, 6.566, 21.902], [10.258, 3.066, 21.904], [7.68, 2.983, 19.524], [2.522, 4.814, 23.672], [1.228, 3.064, 23.296], [8.999, 4.66, 15.969], [6.339, 4.696, 20.08], [8.968, 1.323, 20.038], [7.774, 4.816, 23.659], [6.482, 3.063, 23.291], [3.43, 8.364, 20.051], [9.145, 4.815, 22.188], [2.212, 3.034, 19.49], [4.987, 4.79, 18.644], [7.714, 10.007, 19.62], [0.081, 1.314, 23.717], [1.114, 4.937, 19.401], [1.939, 9.323, 12.308], [5.335, 1.313, 23.722], [10.238, 0.607, 15.999], [3.103, 8.848, 17.098], [1.228, 10.063, 23.297], [0.081, 4.815, 23.718], [2.481, 6.568, 21.715], [0.87, 2.936, 17.937], [10.221, 1.202, 17.891], [8.883, 4.701, 19.907], [4.71, 8.369, 18.174], [10.257, 10.064, 21.905], [9.183, 9.838, 18.191], [3.613, 1.538, 20.099], [5.006, 10.064, 21.909], [6.482, 6.563, 23.29], [2.522, 1.318, 23.673], [5.334, 8.313, 23.722], [2.184, 7.401, 16.281], [9.145, 1.315, 22.189], [1.362, 0.731, 19.07], [2.48, 3.069, 21.713], [7.732, 6.568, 21.703], [7.651, 6.393, 19.508], [6.65, 2.969, 14.893], [2.522, 8.316, 23.67], [3.894, 8.314, 22.199], [3.749, 6.435, 18.137], [7.073, 4.366, 16.178], [5.335, 4.814, 23.721], [7.774, 8.316, 23.658], [4.404, 10.274, 18.633], [10.253, 4.709, 17.72], [4.884, 1.578, 17.937], [0.08, 8.313, 23.718], [5.006, 3.064, 21.909], [8.65, 8.699, 14.659], [6.482, 10.063, 23.291], [9.145, 8.314, 22.188], [8.967, 8.209, 20.126], [6.611, 1.132, 19.087], [6.213, 3.294, 17.82], [5.006, 6.563, 21.907], [3.893, 4.814, 22.2], [2.48, 10.07, 21.714], [3.554, 4.795, 20.13], [8.911, 2.003, 14.212], [6.532, 8.35, 19.328], [10.256, 9.653, 14.724], [3.87, 8.22, 12.491], [9.94, 8.164, 18.511], [9.609, 2.719, 11.666], [10.392, 5.86, 14.281], [2.81, 10.27, 19.736], [4.719, 1.297, 16.074], [3.965, 4.641, 13.666], [8.871, 2.854, 17.875], [5.467, 1.367, 14.402], [6.557, 5.839, 17.866], [10.23, 0.005, 13.065], [5.777, 8.11, 16.565], [1.079, 5.63, 16.531], [4.605, 0.017, 13.074], [9.163, 6.545, 18.096]]}, "structure_after_r2SCAN": {"cell_angstrom": [10.5, 10.5, 29.0], "elements": "O O O O O O Si O Si Si Si O O O O O Si Si Si O O O O O O Si Si Si O O O Si O O O O Si O O O O Si O O O O Si Si O O Si Si O O Si O O O O O Si Si Si Si O O O Si O O O Si O O Hf O O Hf O Hf O O O Hf O Hf O O O O Hf O Hf Hf Hf Hf O O O O O O Hf O O O Hf O Hf O O O O Hf O O Hf Hf O O O Hf O O Hf O Hf O O O Hf Hf O O O Hf Hf O O O O Hf O O Sr O Ga Sr Ga O Sr Ga O Sr O Ga O O O O O O", "tags": "101110011011010001010010011000100001011110010000100011110011111001010101211122122221221112212111211211222111121122221212211221122111221221112221111111111111111111", "positions_angstrom": [[7.893, 2.696, 9.793], [5.072, 6.774, 6.576], [5.755, 9.204, 10.56], [9.651, 4.774, 9.747], [1.425, 1.406, 11.879], [7.881, 7.636, 6.238], [1.552, 8.604, 6.581], [1.829, 6.015, 12.732], [4.414, 5.524, 9.753], [4.148, 9.952, 6.414], [6.881, 10.231, 11.122], [3.385, 5.099, 10.892], [2.979, 3.093, 6.483], [6.19, 1.147, 11.432], [3.766, 5.393, 8.306], [9.77, 1.144, 8.67], [4.413, 2.364, 6.714], [7.34, 9.082, 13.864], [8.202, 1.289, 9.074], [5.843, 4.819, 9.997], [1.189, 4.68, 8.065], [5.832, 3.13, 6.406], [1.079, 7.43, 18.174], [2.469, 7.542, 7.446], [9.342, 5.638, 5.517], [1.832, 5.423, 11.26], [4.58, 1.054, 11.877], [9.357, 4.074, 5.964], [6.7, 7.83, 8.43], [0.802, 9.751, 7.445], [1.15, 6.359, 10.099], [0.252, 5.694, 8.926], [4.373, 0.968, 5.866], [9.897, 6.681, 7.925], [2.63, 5.498, 5.982], [4.624, 7.137, 9.946], [3.447, 0.871, 8.868], [7.144, 6.926, 10.808], [0.567, 10.064, 10.176], [7.908, 4.573, 11.687], [1.281, 3.917, 11.183], [7.42, 2.819, 6.686], [1.883, 1.278, 8.684], [5.511, 5.682, 12.462], [0.444, 3.66, 5.876], [4.423, 2.023, 8.303], [1.805, 4.212, 6.608], [0.62, 0.262, 8.684], [4.38, 2.297, 12.879], [3.784, 10.035, 8.006], [9.432, 7.019, 6.385], [6.34, 7.835, 6.853], [7.028, 0.006, 14.569], [0.484, 3.309, 13.658], [6.118, 7.784, 9.908], [3.816, 6.842, 14.77], [8.34, 2.939, 5.278], [7.462, 1.465, 7.62], [6.122, 7.961, 13.857], [3.776, 0.767, 10.475], [6.59, 5.47, 11.348], [0.671, 2.794, 12.163], [5.456, 7.003, 15.01], [3.541, 6.37, 7.031], [8.438, 3.956, 7.362], [7.869, 10.456, 9.875], [2.795, 9.296, 5.708], [8.817, 3.711, 10.625], [5.598, 9.187, 6.288], [7.626, 9.473, 12.302], [0.24, 7.899, 5.842], [0.919, 10.327, 11.79], [7.599, 2.748, 21.401], [0.787, 7.998, 14.988], [2.199, 6.218, 19.334], [5.944, 5.451, 15.058], [7.599, 9.749, 21.402], [3.76, 0.994, 21.898], [3.544, 2.958, 17.823], [1.095, 6.243, 22.993], [7.643, 0.996, 23.358], [10.127, 6.245, 21.6], [10.126, 2.745, 21.602], [7.578, 2.69, 19.235], [2.39, 4.494, 23.37], [1.096, 2.743, 22.994], [8.934, 4.381, 15.661], [6.211, 4.404, 19.825], [8.883, 1.012, 19.72], [7.642, 4.495, 23.356], [6.35, 2.742, 22.988], [3.302, 8.031, 19.766], [9.013, 4.494, 21.886], [2.097, 2.751, 19.194], [4.882, 4.487, 18.378], [7.586, 9.681, 19.318], [-0.051, 0.993, 23.414], [0.999, 4.639, 19.093], [1.942, 9.246, 12.266], [5.203, 0.992, 23.419], [10.181, 0.348, 15.791], [3.041, 8.584, 16.852], [1.096, 9.742, 22.994], [-0.052, 4.494, 23.416], [2.349, 6.247, 21.412], [0.757, 2.631, 17.663], [10.101, 0.91, 17.674], [8.769, 4.393, 19.652], [4.628, 8.053, 17.911], [10.125, 9.743, 21.603], [9.047, 9.522, 17.888], [3.486, 1.235, 19.778], [4.874, 9.743, 21.606], [6.349, 6.242, 22.987], [2.39, 0.997, 23.371], [5.202, 7.992, 23.419], [2.149, 7.129, 16.014], [9.013, 0.994, 21.886], [1.243, 0.399, 18.793], [2.348, 2.748, 21.411], [7.6, 6.247, 21.401], [7.564, 6.092, 19.23], [6.606, 2.659, 14.729], [2.39, 7.996, 23.368], [3.762, 7.993, 21.897], [3.645, 6.132, 17.841], [7.029, 4.069, 15.979], [5.202, 4.493, 23.419], [7.642, 7.995, 23.356], [4.374, 9.933, 18.455], [10.198, 4.422, 17.382], [4.771, 1.274, 17.781], [-0.052, 7.992, 23.416], [4.874, 2.743, 21.606], [8.681, 8.399, 14.456], [6.35, 9.742, 22.988], [9.013, 7.993, 21.886], [8.876, 7.898, 19.821], [6.511, 0.84, 18.878], [6.101, 2.978, 17.594], [4.874, 6.242, 21.605], [3.76, 4.493, 21.898], [2.348, 9.749, 21.412], [3.427, 4.495, 19.838], [8.921, 1.825, 14.072], [6.427, 8.013, 19.096], [10.249, 9.43, 14.521], [3.853, 8.097, 12.393], [9.835, 7.863, 18.185], [9.622, 2.663, 11.582], [10.206, 5.776, 14.026], [2.699, 9.936, 19.42], [4.633, 0.954, 15.937], [3.851, 4.462, 13.546], [8.741, 2.59, 17.566], [5.473, 1.087, 14.333], [6.481, 5.522, 17.611], [10.188, -0.127, 12.927], [5.77, 7.819, 16.352], [1.012, 5.37, 16.236], [4.665, -0.142, 12.992], [9.086, 6.219, 17.816]]}, "run_times": ["melt and quench of 2 cells with the learned potential PET-MAD, 64 runs (162 atoms): 2,303 to 5,479 s each on 4 vCPUs (AMD EPYC, Intel Xeon).", "r²SCAN relaxation, 128 runs (162 atoms): 106 to 926 s each on 16 vCPUs (AMD EPYC, Intel Xeon).", "HSE06 single point, 4 runs (162 atoms): 407 to 569 s each on 16 vCPUs (AMD EPYC)."]}